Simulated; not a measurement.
{"material": "amorphous SiO₂/largely crystalline HfO₂ with an oxide layer of 75% Sn and 25% W", "family": "dipole layers between amorphous silica and largely crystalline hafnia", "design": {"dopant": "Sn", "codopant": "W", "share": 25}, "added_cations_1e14_per_cm2": {"Sn": 5.44, "W": 1.81}, "method": "Learned potentials made this structure. NEP89 quenched the two films, and PET-MAD relaxed them, and then, with every mass set to 25 u, melted the middle of the stack at 5000 K, held it at 3200 K for 4.5 ps, cooled it to 1400 K in 9 ps and then to 100 K, and relaxed it. r²SCAN at 500 eV (PAW, Γ point, dipole correction) then relaxed it for up to 12 steps, towards 0.12 eV/Å. Atoms tagged 0 stayed where the potentials put them, and those tagged 2 moved as one body. The undoped stacks' and crystalline oxides' values were calculated beforehand in the DFT code, with the same PAW files. A threshold shift is the vacuum step of a blank, which is the same stack with a layer of HfO₂, less this stack's.", "check_against_measurements": "This method missed its check: for six elements, differences between mean shifts were 0.32 V off, where 0.25 was allowed and predicting no change gives 0.44. That supports a large change's direction, and not its size. The other quantities are unchecked. No measured shift was compared for Sn. No measured shift was compared for W.", "limits": "There is no silicon channel, gate metal or fixed charge, and the layer was put at the interface by hand. The potentials have no explicit long-range electrostatics. PET-MAD's energies favour large dipoles more than r²SCAN's do, so it probably exaggerates differences between layers. The slab's free faces can set its gap. The melt's height is fixed by an assumed volume for each oxide, which the added thickness mostly repeats.", "note": "This is one small glass. Its step scatters from glass to glass by 0.6 to 1.2 V, depending on the layer, so only the mean of many is a prediction. A state's shares are as the DFT code divides it among the atoms, and another division would give other shares.", "zero_of_the_shifts": "The blank only adds HfO₂ to HfO₂, which should shift nothing, yet its vacuum step lies 0.26 ± 0.05 V from that of the stack with no layer, for an unknown cause. So the zero of these shifts is unsure by about that much, and those from the blank were mostly more negative than the measured ones. This layer's mean shift is negative from the blank and positive from the stack with no layer, so the calculation doesn't show which way it moves a threshold.", "threshold_shift_of_all_cells_V": {"mean": -0.111, "standard_error": 0.076, "cells": 116, "mean_from_the_stack_with_no_layer": 0.153}, "r2SCAN": {"vacuum_step_hafnia_less_silica_eV": -1.813, "slab_gap_eV": 3.387, "highest_filled_state_shares": {"O": 0.95, "Si": 0.0, "Hf": 0.05, "Sn": 0.01, "W": 0.0}, "lowest_empty_state_shares": {"O": 0.46, "Si": 0.01, "Hf": 0.06, "Sn": 0.09, "W": 0.38}, "threshold_shift_V": -0.114, "largest_force_left_eV_per_angstrom": 0.102, "dopants": {"Sn": {"effective_coordination_number": 4.93, "oxygen_bond_angstrom": 2.017, "share_of_its_oxygens_on_Si": 0.39, "share_of_its_oxygens_on_Hf": 0.54}, "W": {"effective_coordination_number": 4.16, "oxygen_bond_angstrom": 1.803, "share_of_its_oxygens_on_Si": 0.11, "share_of_its_oxygens_on_Hf": 0.67}}, "Si_O_Si_bridges": 40, "oxygens_on_one_Si": 16, "O_O_bonds": 0}, "structure_from_the_learned_potentials": {"cell_angstrom": [10.5, 10.5, 30.0], "elements": "O O O O Si O O Si Si Si O O Si O O O O Si Si O O O O O Si Si O Si O O O O O Si Si Si O Si Si Si Si O O O O O O Si O O O O O O O O O O Si Si Si O O Si O O Si O O O Si O O O O O Hf O O Hf O O O O Hf O O O O O O O Hf O Hf O Hf O O Hf O O Hf Hf Hf Hf O Hf Hf O O Hf O O Hf O O O O O O Hf Hf O Hf O O O O O Hf Hf Hf O O Hf O Hf O O Hf O O O O O O Sn O O Sn Sn O O O Sn O O W O O O Sn O O O O W O Sn", "tags": "10110100000110001001000101100101011111111000110110010101111011101001000121111222212212211111221112221112111221121212212121112112121222221221122211111111111111111111111111", "positions_angstrom": [[9.449, 5.975, 9.92], [8.428, 9.501, 7.538], [1.395, 2.562, 9.575], [8.364, 5.406, 14.26], [6.46, 1.243, 6.062], [8.714, 7.498, 11.99], [7.334, 5.438, 5.779], [0.918, 10.482, 6.576], [5.293, 10.36, 8.307], [8.407, 6.592, 6.237], [3.147, 2.494, 6.145], [8.392, 4.711, 17.292], [8.224, 6.891, 10.549], [2.041, 4.934, 6.115], [6.105, 4.55, 8.029], [6.341, 0.931, 7.654], [5.406, 10.388, 9.92], [0.314, 2.493, 8.389], [7.405, 8.448, 8.234], [1.903, 9.882, 10.208], [0.814, 1.424, 7.299], [8.409, 8.034, 5.407], [5.873, 8.886, 7.845], [4.302, 5.259, 10.018], [0.693, 5.272, 6.983], [5.171, 9.423, 11.205], [5.586, 1.526, 12.283], [3.574, 0.929, 6.19], [9.287, 2.164, 8.782], [5.546, 3.02, 10.109], [3.861, 0.274, 7.666], [3.874, 10.069, 11.978], [2.281, 0.068, 5.678], [0.54, 9.568, 9.37], [1.979, 10.149, 14.436], [2.011, 5.49, 12.154], [0.316, 6.248, 15.919], [0.454, 6.565, 9.653], [9.19, 1.521, 10.289], [1.394, 5.452, 15.034], [2.299, 10.374, 11.677], [7.872, 6.982, 7.729], [10.147, 10.115, 5.628], [5.003, 0.852, 5.392], [6.188, 9.371, 12.536], [1.474, 6.282, 10.857], [0.218, 3.897, 7.648], [6.418, 2.581, 11.429], [2.206, 1.467, 11.795], [9.927, 5.966, 6.212], [1.153, 6.205, 8.211], [6.956, 5.93, 10.684], [7.592, 0.254, 5.402], [1.497, 9.733, 12.93], [3.555, 4.084, 8.156], [7.717, 1.744, 10.877], [6.171, 6.313, 13.258], [6.78, 3.835, 12.474], [1.234, 2.59, 11.191], [6.264, 4.364, 6.397], [6.937, 4.856, 13.766], [9.879, 0.057, 9.97], [0.063, 8.116, 9.75], [4.898, 4.13, 9.069], [10.158, 2.244, 11.4], [6.743, 2.852, 5.947], [3.355, 4.049, 6.53], [1.74, 3.928, 11.853], [0.94, 9.397, 7.78], [4.732, 4.597, 5.842], [8.635, 9.6, 5.929], [7.69, 8.292, 9.812], [4.502, 9.553, 22.793], [8.392, 0.971, 20.98], [1.23, 9.293, 15.585], [5.724, 4.255, 20.962], [8.886, 6.394, 16.04], [7.271, 0.807, 24.552], [1.973, 9.552, 22.586], [0.731, 2.554, 24.175], [7.27, 7.81, 24.564], [1.721, 1.218, 14.747], [7.27, 4.302, 24.558], [4.827, 4.308, 24.601], [6.385, 4.177, 17.051], [4.827, 7.802, 24.604], [4.506, 2.556, 22.788], [8.341, 7.539, 20.852], [5.952, 10.483, 17.86], [8.279, 4.465, 20.653], [3.045, 4.413, 20.974], [3.081, 0.924, 17.207], [5.976, 2.554, 24.181], [9.749, 9.553, 22.795], [4.35, 4.26, 19.411], [5.848, 7.856, 20.368], [6.963, 2.565, 20.471], [4.829, 0.806, 24.604], [7.222, 6.062, 22.603], [5.974, 9.553, 24.184], [0.103, 6.026, 18.968], [0.575, 7.896, 20.61], [9.572, 0.855, 19.237], [0.725, 6.054, 24.177], [1.623, 2.552, 20.489], [1.912, 9.481, 20.52], [0.613, 0.732, 20.579], [3.388, 7.804, 23.072], [5.97, 6.055, 24.184], [0.312, 2.553, 18.774], [6.198, 4.357, 15.096], [8.635, 7.806, 23.086], [6.074, 5.371, 18.757], [7.22, 9.555, 22.599], [6.776, 6.076, 20.535], [4.505, 6.056, 22.784], [10.083, 4.308, 24.606], [5.634, 2.705, 18.798], [2.024, 7.807, 24.55], [2.991, 7.749, 21.005], [9.751, 6.058, 22.791], [1.722, 6.098, 20.456], [6.939, 9.453, 20.557], [3.17, 0.827, 20.936], [3.391, 4.305, 23.069], [5.859, 0.693, 20.434], [3.255, 9.689, 19.026], [1.977, 2.556, 22.586], [8.505, 9.587, 19.336], [2.024, 4.301, 24.544], [4.274, 0.953, 19.116], [3.392, 0.804, 23.07], [8.638, 4.306, 23.084], [10.084, 0.806, 24.604], [9.753, 2.558, 22.792], [0.729, 9.552, 24.176], [5.477, 6.522, 16.552], [8.641, 0.805, 23.081], [2.024, 0.802, 24.54], [8.537, 7.418, 17.69], [2.815, 2.423, 15.827], [1.974, 6.06, 22.591], [10.082, 7.802, 24.608], [7.226, 2.56, 22.597], [3.13, 5.878, 18.793], [3.106, 2.638, 19.132], [8.805, 0.376, 17.118], [9.646, 7.879, 19.204], [4.821, 7.965, 10.734], [4.197, 4.259, 17.144], [4.984, 0.534, 13.822], [7.426, 7.95, 13.353], [0.571, 4.279, 20.656], [4.41, 2.149, 14.812], [6.605, 10.464, 14.96], [9.614, 4.215, 19.06], [1.125, 5.795, 13.486], [6.899, 2.252, 16.502], [7.115, 0.526, 16.618], [1.541, 3.917, 15.476], [8.114, 8.06, 15.117], [3.521, 5.842, 12.558], [5.129, 6.178, 11.46], [8.314, 2.491, 18.975], [2.93, 6.008, 15.402], [3.598, 9.863, 14.618], [3.188, 7.925, 17.163], [3.815, 6.258, 16.964], [0.59, 9.528, 18.592], [2.147, 9.623, 17.294]]}, "structure_after_r2SCAN": {"cell_angstrom": [10.5, 10.5, 30.0], "elements": "O O O O Si O O Si Si Si O O Si O O O O Si Si O O O O O Si Si O Si O O O O O Si Si Si O Si Si Si Si O O O O O O Si O O O O O O O O O O Si Si Si O O Si O O Si O O O Si O O O O O Hf O O Hf O O O O Hf O O O O O O O Hf O Hf O Hf O O Hf O O Hf Hf Hf Hf O Hf Hf O O Hf O O Hf O O O O O O Hf Hf O Hf O O O O O Hf Hf Hf O O Hf O Hf O O Hf O O O O O O Sn O O Sn Sn O O O Sn O O W O O O Sn O O O O W O Sn", "tags": "10110100000110001001000101100101011111111000110110010101111011101001000121111222212212211111221112221112111221121212212121112112121222221221122211111111111111111111111111", "positions_angstrom": [[9.38, 5.959, 9.865], [8.428, 9.501, 7.538], [1.376, 2.55, 9.599], [8.188, 5.274, 14.313], [6.46, 1.243, 6.062], [8.698, 7.42, 11.986], [7.334, 5.438, 5.779], [0.918, 10.482, 6.576], [5.293, 10.36, 8.307], [8.407, 6.592, 6.237], [3.147, 2.494, 6.145], [7.969, 4.617, 17.315], [8.174, 6.874, 10.527], [2.041, 4.934, 6.115], [6.105, 4.55, 8.029], [6.341, 0.931, 7.654], [5.377, 10.381, 9.923], [0.314, 2.493, 8.389], [7.405, 8.448, 8.234], [1.902, 9.831, 10.187], [0.814, 1.424, 7.299], [8.409, 8.034, 5.407], [5.873, 8.886, 7.845], [4.26, 5.191, 10.065], [0.693, 5.272, 6.983], [5.12, 9.391, 11.178], [5.571, 1.494, 12.322], [3.574, 0.929, 6.19], [9.287, 2.164, 8.782], [5.515, 2.965, 10.07], [3.861, 0.274, 7.666], [3.831, 10.069, 11.978], [2.281, 0.068, 5.678], [0.523, 9.545, 9.362], [1.808, 9.973, 14.415], [1.915, 5.447, 12.178], [0.028, 6.105, 15.937], [0.397, 6.537, 9.634], [9.165, 1.51, 10.278], [1.099, 5.33, 15.024], [2.228, 10.296, 11.674], [7.872, 6.982, 7.729], [10.147, 10.115, 5.628], [5.003, 0.852, 5.392], [6.152, 9.279, 12.468], [1.363, 6.18, 10.858], [0.218, 3.897, 7.648], [6.37, 2.522, 11.395], [2.084, 1.377, 11.846], [9.927, 5.966, 6.212], [1.153, 6.205, 8.211], [6.856, 5.987, 10.679], [7.592, 0.254, 5.402], [1.415, 9.576, 12.875], [3.555, 4.084, 8.156], [7.68, 1.69, 10.858], [6.076, 6.26, 13.244], [6.717, 3.804, 12.4], [1.195, 2.56, 11.214], [6.264, 4.364, 6.397], [6.782, 4.77, 13.723], [9.884, 0.052, 9.979], [0.04, 8.094, 9.75], [4.898, 4.13, 9.069], [10.105, 2.266, 11.394], [6.743, 2.852, 5.947], [3.355, 4.049, 6.53], [1.77, 3.858, 11.91], [0.94, 9.397, 7.78], [4.732, 4.597, 5.842], [8.635, 9.6, 5.929], [7.685, 8.303, 9.813], [3.942, 9.424, 22.818], [7.852, 0.834, 21.0], [1.075, 9.048, 15.526], [5.186, 4.146, 20.991], [8.606, 6.296, 16.059], [6.711, 0.677, 24.577], [1.413, 9.422, 22.612], [0.171, 2.424, 24.2], [6.71, 7.68, 24.589], [1.415, 1.013, 14.747], [6.71, 4.173, 24.584], [4.267, 4.178, 24.626], [5.968, 4.178, 16.96], [4.267, 7.672, 24.629], [3.946, 2.426, 22.813], [7.816, 7.42, 20.871], [5.51, 10.349, 17.924], [7.75, 4.362, 20.694], [2.516, 4.293, 20.972], [2.68, 0.77, 17.218], [5.416, 2.425, 24.206], [9.189, 9.423, 22.82], [3.846, 4.105, 19.415], [5.335, 7.74, 20.378], [6.412, 2.429, 20.518], [4.269, 0.676, 24.629], [6.662, 5.933, 22.628], [5.414, 9.424, 24.21], [-0.391, 5.895, 19.002], [0.047, 7.767, 20.66], [9.032, 0.766, 19.264], [0.166, 5.925, 24.202], [1.099, 2.423, 20.504], [1.398, 9.337, 20.528], [0.095, 0.584, 20.545], [2.828, 7.674, 23.097], [5.41, 5.925, 24.21], [-0.221, 2.459, 18.818], [5.965, 4.224, 14.989], [8.075, 7.676, 23.111], [5.554, 5.247, 18.775], [6.66, 9.426, 22.624], [6.245, 5.96, 20.567], [3.945, 5.926, 22.81], [9.523, 4.178, 24.631], [5.08, 2.512, 18.934], [1.464, 7.678, 24.576], [2.463, 7.601, 21.014], [9.191, 5.928, 22.816], [1.214, 5.964, 20.476], [6.444, 9.323, 20.563], [2.623, 0.707, 20.963], [2.831, 4.176, 23.094], [5.328, 0.532, 20.521], [2.796, 9.538, 19.078], [1.417, 2.427, 22.612], [8.049, 9.461, 19.364], [1.464, 4.171, 24.569], [3.769, 0.83, 19.182], [2.833, 0.675, 23.095], [8.079, 4.176, 23.109], [9.524, 0.676, 24.629], [9.193, 2.428, 22.817], [0.169, 9.422, 24.201], [5.193, 6.251, 16.489], [8.081, 0.676, 23.106], [1.464, 0.672, 24.565], [8.111, 7.318, 17.675], [2.465, 2.27, 15.808], [1.415, 5.931, 22.616], [9.522, 7.673, 24.633], [6.666, 2.43, 22.622], [2.651, 5.749, 18.744], [2.56, 2.505, 19.131], [8.346, 0.346, 17.181], [9.166, 7.762, 19.221], [4.665, 7.966, 10.681], [3.809, 4.102, 17.14], [4.746, 0.534, 13.779], [7.361, 7.881, 13.289], [0.036, 4.155, 20.707], [4.051, 2.087, 14.766], [6.262, 10.401, 15.0], [9.091, 4.108, 19.115], [0.953, 5.711, 13.473], [6.321, 2.17, 16.61], [6.647, 0.459, 16.69], [1.23, 3.78, 15.406], [7.957, 7.973, 15.082], [3.397, 5.907, 12.577], [5.014, 6.211, 11.462], [7.779, 2.4, 19.032], [2.598, 5.909, 15.48], [3.429, 9.794, 14.595], [3.073, 7.868, 17.157], [3.511, 6.143, 17.007], [0.203, 9.284, 18.555], [1.801, 9.433, 17.306]]}, "run_times": ["melt and quench of 2 cells with the learned potential PET-MAD, 64 runs (170 atoms): 2,104 to 5,144 s each on 4 vCPUs (AMD EPYC, Intel Xeon).", "r²SCAN relaxation, 128 runs (170 atoms): 124 to 938 s each on 16 vCPUs (AMD EPYC, Intel Xeon).", "HSE06 single point, 3 runs (170 atoms): 432 to 1,078 s each on 16 vCPUs (AMD EPYC, Intel Xeon)."]}